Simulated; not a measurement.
{"material": "A free film of non-polar orthorhombic (Pbcn) ZrO2 with (100) faces, 8 layers of cations thick, at its crystal's own lattice, bare", "series": ["A free film of ZrO2 with faces that come from the fluorite cube's {100}, 8 layers of cations thick, at its crystal's own lattice, bare. What changes is the phase and its face.", "A free film of non-polar orthorhombic (Pbcn) ZrO2 with (100) faces, at its crystal's own lattice, bare. What changes is the thickness.", "A free film of a compound in the phase non-polar orthorhombic (Pbcn) with (100) faces, 8 layers of cations thick, at its crystal's own lattice, bare. What changes is the compound."], "method": "Plane-wave PAW DFT in VASP 6.6.1, with static nuclei and a 600 eV cutoff, on a neutral periodic film of Zr16O32 with 14 Å of vacuum and a dipole correction. It was cut from the crystal's r²SCAN+rVV10 structure (indexed on a cell of 5.029, 5.615 and 5.183 Å at 90.0°, 90.0° and 90.0°), with a face of 5.183 × 5.615 Å at 90.0°. Energies are on a 2×2 k-mesh that is shifted off Γ. Levels are on a 2×2 one with Γ, which can miss a band's edge, and so are HSE06's energies, as differences from r²SCAN+rVV10's. One-shot HSE06 is HSE06's energy and levels on r²SCAN+rVV10's orbitals, without self-consistency. There is no vibrational energy, substrate or electrode. The learned potential PET-MAD, with an electrostatic term of ours, relaxed 183 arrangements of a face on 1 cut between the layers of cations, with the inside held, and then 34 whole films. It also relaxed 12 starts made from the forms that like films take at another thickness or strain, in a smaller cell or in a like compound. With steps from PET-MAD, r²SCAN+rVV10 relaxed 2 structures, and this is the lowest that keeps the phase. The others ended -1.84 eV from it. No larger cell was searched, and no other phase unless this film or a like one fell into it. Every atom was free, with no symmetry. The other functionals' values are single points on that structure and on its crystal's. By our own marks, a film keeps its phase if at most a twentieth of its middle layers' bonds break, as few are new, and as vectors they lie within 0.35 Å of the crystal's on average. A bond that moves by over 1.2 Å counts as broken.", "known_errors": ["r²SCAN+rVV10's bare surface energies, as means over Wulff shapes, against 17 measured on oxides, nearly all by calorimetry on powders: 28% off on average (our mark is 25%), and 7 are too large in size; the changes between them are 79% off (mark 50%), and 37 of 49 go the right way. This missed our marks. The measurements disagree too: monoclinic ZrO2 has 3.45 J/m² by its heat of solution (Radha et al., 2009), and 1.93 by that of adsorbing water (Drazin and Castro, 2015).", "r²SCAN+rVV10's shifts of the outer atoms, against 18 from diffraction on TiO2, Al2O3, MgO and ZnO: 64% off on average (our mark is 40%), and 12 are too large in size; 16 of 18 have the right sign. This missed our marks.", "The crystals' ionisation energies in HSE06, one-shot or self-consistent, against 9 from photoemission on oxides and GaN: 7% off on average (our mark is 10%), and 3 are too large in size; the changes between them are 71% off (mark 50%), and 24 of 27 go the right way. This missed our marks.", "A search with twice the effort, from another seed, found a lower form, by over 0.02 J/m², in 0 of 40 bare films that keep their phase. The largest gain was 0.00 J/m², or 0% of their mean surface energy.", "The records give the forms so found, but a film with no such start may have missed as much.", "In PBEsol, Quantum ESPRESSO's energies for each area differ from VASP's by 1.1% on average, in 82 of our bare films.", "On average over the 319 of our bare ZrO2 films that had both, one-shot HSE06 differs from self-consistent HSE06 by 0.2% in the energy for each area, +0.05 eV (+0.6%) in the ionisation energy and +0.12 eV (+2.4%) in the gap."], "doubts": ["Some of these results are doubtful; see the notes after them."], "thickness_at_the_crystal's_density_nm": 2.01, "energies": {"about": "The film's energy over that of its crystal, for the area of its two faces, so it's their mean.", "excess_energy_J_per_m2": {"r²SCAN+rVV10": 2.115, "r²SCAN": 1.944, "PBEsol": 1.762, "LDA": 1.961, "one-shot HSE06": 1.982, "HSE06": 1.968, "spread_as_percent_of_the_main_value": 17}, "the_compound's_usual_phase": "monoclinic (P2₁/c)", "the_film's_energy_over_that_phase's_crystal_meV_per_cation": {"r²SCAN+rVV10": 622.8, "r²SCAN": 567.3, "PBEsol": 559.5, "LDA": 643.3, "one-shot HSE06": 558.5, "HSE06": 559.1}, "its_own_crystal's_part_of_that_meV_per_cation": {"r²SCAN+rVV10": 142.5, "r²SCAN": 125.9, "PBEsol": 159.5, "LDA": 198.1, "one-shot HSE06": 108.6, "HSE06": 112.1}}, "r²SCAN+rVV10_stress": {"about": "The film's stress beyond its crystal's, as the mean of its two faces. It's positive where a face would shrink, and x is along the cell's first axis.", "excess_stress_N_per_m": {"xx": 2.89, "yy": 11.92, "xy": 0.0}}, "levels_eV": {"the_top's_vacuum_over_the_bottom's": {"r²SCAN+rVV10": 0.0, "r²SCAN": 0.0, "PBEsol": 0.0, "LDA": 0.0, "HSE06": 0.0}, "about_the_edges": "Against the vacuum beside each face. The film's own edges are its last filled and first empty levels, wherever in the film they lie. The crystal's edges are those of the bulk, placed by the mean potential at the middle layers' cations, so they leave out surface states and confinement.", "the_film's_own_edges": {"r²SCAN+rVV10": {"top": {"ionisation_energy": 7.28, "electron_affinity": 3.39}, "bottom": {"ionisation_energy": 7.28, "electron_affinity": 3.39}, "gap": 3.89}, "one-shot HSE06": {"top": {"ionisation_energy": 8.01, "electron_affinity": 2.98}, "bottom": {"ionisation_energy": 8.01, "electron_affinity": 2.98}, "gap": 5.04}, "HSE06": {"top": {"ionisation_energy": 7.99, "electron_affinity": 3.07}, "bottom": {"ionisation_energy": 7.99, "electron_affinity": 3.07}, "gap": 4.92}}, "the_crystal's_edges": {"r²SCAN+rVV10": {"top": {"ionisation_energy": 8.05, "electron_affinity": 2.96}, "bottom": {"ionisation_energy": 8.04, "electron_affinity": 2.96}, "gap": 5.08}, "one-shot HSE06": {"top": {"ionisation_energy": 8.8, "electron_affinity": 2.46}, "bottom": {"ionisation_energy": 8.8, "electron_affinity": 2.46}, "gap": 6.34}, "HSE06": {"top": {"ionisation_energy": 8.81, "electron_affinity": 2.57}, "bottom": {"ionisation_energy": 8.81, "electron_affinity": 2.57}, "gap": 6.25}}}, "r²SCAN+rVV10_structure": {"about": "Coordinations are Hoppe's effective ones, with their weighted bond lengths. An anion's charge is Bader's, with its hydrogens'. A face's anions are those down to 1.2 Å under its outer layer of cations.", "space_group_within_0.05_A": "Pca2_1", "its_cut_leaves_two_like_faces": true, "the_crystal": {"coordination": 5.7, "bond_A": 2.096, "bader_charge_e": 2.69, "anions": ["8 O on 3 cations at 2.11 Å, -1.34 e"]}, "layers_of_cations_from_the_top": {"coordination": [4.8, 6.4, 5.9, 5.9, 5.9, 5.9, 6.4, 4.8], "bond_A": [2.07, 2.158, 2.122, 2.124, 2.124, 2.121, 2.158, 2.07], "bader_charge_e": [2.57, 2.66, 2.68, 2.68, 2.68, 2.68, 2.66, 2.57]}, "spacings_between_them_A": [2.208, 2.615, 2.376, 2.594, 2.376, 2.614, 2.208], "their_changes_from_the_crystal's_percent": [-12.2, 4.0, -5.5, 3.2, -5.5, 4.0, -12.2], "each_face's_anions_and_any_foreign_ones_inside": {"top": ["2 O on 2 cations at 1.98 Å, -1.20 e", "2 O on 4 cations at 2.29 Å, -1.39 e"], "bottom": ["2 O on 2 cations at 1.98 Å, -1.20 e", "2 O on 4 cations at 2.29 Å, -1.39 e"]}, "cell_A": [[5.183, 0.0, 0.0], [0.0, 5.615, 0.0], [0.0, 0.0, 33.1]], "fractional_positions": {"O": "0.0288 0.5591 0.7885; 0.5288 0.4439 0.7885; 0.9799 0.9795 0.7321; 0.4799 0.0238 0.7320; 0.4556 0.5188 0.7148; 0.9556 0.4845 0.7148; 0.0869 0.1168 0.6592; 0.5869 0.8865 0.6591; 0.5976 0.3785 0.6404; 0.0977 0.6248 0.6404; 0.9558 0.9430 0.5770; 0.4558 0.0606 0.5770; 0.9663 0.4442 0.5724; 0.4663 0.5593 0.5724; 0.5737 0.8924 0.5072; 0.0737 0.1115 0.5072; 0.0738 0.6114 0.4928; 0.5738 0.3924 0.4928; 0.4672 0.0592 0.4276; 0.9672 0.9443 0.4276; 0.4563 0.5606 0.4230; 0.9563 0.4431 0.4230; 0.5988 0.8783 0.3596; 0.0988 0.1248 0.3596; 0.5881 0.3864 0.3409; 0.0881 0.6167 0.3409; 0.4571 0.0188 0.2852; 0.9571 0.9842 0.2852; 0.4815 0.5237 0.2680; 0.9816 0.4792 0.2680; 0.5306 0.9436 0.2115; 0.0306 0.0589 0.2115", "Zr": "0.7387 0.6764 0.7567; 0.2386 0.3267 0.7566; 0.7295 0.1994 0.6899; 0.2296 0.8039 0.6899; 0.2437 0.3000 0.6110; 0.7438 0.7032 0.6109; 0.2366 0.7946 0.5392; 0.7365 0.2092 0.5392; 0.7368 0.7093 0.4608; 0.2369 0.2945 0.4608; 0.7448 0.2031 0.3890; 0.2447 0.8000 0.3890; 0.7310 0.6993 0.3101; 0.2311 0.3038 0.3101; 0.2404 0.8265 0.2434; 0.7404 0.1762 0.2433"}}, "notes_on_the_results": {"doubts": ["ZrO2's free Pbcn crystal isn't quite a minimum in r²SCAN+rVV10. ", "Any faces with which it leaves its phase are passed over, so its faces needn't be those that it has at other thicknesses.", "It may be partway to the polar orthorhombic (Pca2₁) phase, whose crystal, turned and evenly strained, fits its middle better than its own does: the atoms are a root-mean-square 0.16 Å off, against 0.22.", "No barrier towards the lower film was calculated, so this one may only rest on a shoulder on the way there."]}, "run_times": ["a crystal's r²SCAN+rVV10 relaxation in VASP, with steps from PET-MAD, 10 runs (12 to 24 atoms): 274 to 1,537 s each on 16 vCPUs (AMD EPYC, Intel Xeon).", "a search of the faces with the learned potential PET-MAD, 2 runs (48 atoms): 139 to 262 s each on 16 vCPUs (AMD EPYC).", "a film's r²SCAN+rVV10 relaxation in VASP, with steps from PET-MAD, 2 runs (48 atoms): 672 to 847 s each on 16 vCPUs (AMD EPYC).", "relaxations with the learned potential PET-MAD, 2 runs (48 atoms): 78 to 79 s each on 8 vCPUs (Intel Xeon).", "a film's single points in VASP, in r²SCAN+rVV10, r²SCAN, PBEsol and the LDA, with Bader's charges by critic2 (48 atoms): 1,662 s on 16 vCPUs (Intel Xeon).", "a film's one-shot HSE06 single point in VASP, after one in r²SCAN+rVV10 (48 atoms): 572 s on 16 vCPUs (AMD EPYC).", "a film's HSE06 single point in VASP, after one in r²SCAN+rVV10 (48 atoms): 5,977 s on 32 vCPUs (AMD EPYC).", "a crystal's single points in VASP, in r²SCAN+rVV10, r²SCAN, PBEsol and the LDA, with Bader's charges by critic2 (12 atoms): 203 s on 8 vCPUs (AMD EPYC).", "a crystal's one-shot HSE06 single point in VASP, after one in r²SCAN+rVV10, 3 runs (12 atoms): 144 to 199 s each on 8 vCPUs (AMD EPYC).", "a crystal's HSE06 single point in VASP, after one in r²SCAN+rVV10 (12 atoms): 661 s on 16 vCPUs (AMD EPYC).", "a crystal's single points in VASP, in r²SCAN+rVV10, r²SCAN, PBEsol and the LDA, with Bader's charges by critic2, 2 runs (12 atoms): 179 to 256 s each on 16 vCPUs (AMD EPYC).", "a crystal's HSE06 single point in VASP, after one in r²SCAN+rVV10, 2 runs (12 atoms): 838 to 1,148 s each on 32 vCPUs (AMD EPYC).", "a crystal's r²SCAN+rVV10 relaxation in VASP, with steps from PET-MAD, 2 runs (12 atoms): 330 to 446 s each on 8 vCPUs (Intel Xeon)."]}